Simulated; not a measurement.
{"formula": "Y3Zr3CuTe2", "space_group": "P-62m", "property": "plasma frequency and Fermi velocity", "method": {"name": "r²SCAN", "program": "The DFT code and BoltzTraP2 26.3.1", "known_error": "In our tests on 28 metals, its plasma frequencies missed the measured ones by 13% in the median and were mostly too high, most of all in the magnets Fe and FeSn, at 1.7 and 2.6 times the measured."}, "notes": ["BoltzTraP2 interpolated the bands from 108 irreducible k-points. The sums over the Fermi surface are at 300 K, without spin–orbit coupling. The plasma frequency is Drude's, unscreened. All electrons are taken to have one mean free path λ, which isn't calculated. Correlations that make electrons heavier are left out.", "These are the figures of the magnetic order that is given, and can change much with that order."], "caution": "The crystal's structure or ground state is in some doubt; see the notes after the results.", "structure": {"cell": {"a": 7.935, "c": 4.037}, "sites": [["Y", "3f", 0.3983, 0, 0], ["Zr", "3g", 0.7725, 0, 0.5], ["Cu", "1a", 0, 0, 0], ["Te", "2d", "1/3", "2/3", 0.5]], "relaxed_in": "r²SCAN", "starting_structure": "a calculated one from the Open Quantum Materials Database"}, "values": {"plasma_frequency_eV": 2.27, "rms_fermi_velocity_1e5_m_per_s": 2.54, "resistivity_times_mean_free_path_1e-16_ohm_m2": 25.7, "lowest_plasma_frequency_eV": 1.66, "highest_plasma_frequency_eV": 3.15, "resistivity_times_mean_free_path_along_best_axis_1e-16_ohm_m2": 13.4, "resistivity_times_mean_free_path_along_worst_axis_1e-16_ohm_m2": 47.8, "spin_polarisation_of_current_percent": 7}, "ground_state": {"method": "r²SCAN", "program": "dft", "energy_above_hull_meV_per_atom": 66, "magnetic_order": "ferromagnetic", "kind_of_order_is_decided_in_this_method": false}, "notes_on_the_results": {"notes": ["The plasma frequency is 1.66 eV in the ab plane and 3.15 along c, with a root mean square of 2.27.", "The resistivity times λ is 47.8 × 10⁻¹⁶ Ω m² in the ab plane and 13.4 along c, with a harmonic mean of 25.7.", "The mean plasma frequency is 1.66 eV for the majority spin and 1.54 eV for the minority spin, which add in squares. In these sums the two spins have 0.33 and 0.42 states per eV and atom, with root-mean-square velocities of 2.81 and 2.30 × 10⁵ m/s. With one relaxation time, the current's spin polarisation is 7%, in favour of the majority spin.", "The remaining notes are on the crystal's structure and ground state.", "The magnetic order is undecided, since the lowest states are too close to rank with confidence. DFT often gives a metal weak moments that the real one lacks, so this one's may not be real."]}, "run_times": {"this_property": ["r²SCAN single point with band energies, 3 runs (9 atoms, 588 k-points, spin-polarised): from 31 s (bands at 49 k-points) to 60 s (bands at 320 k-points) on 16 vCPUs (AMD EPYC), summing to 2.1 min.", "BoltzTraP2, band interpolation and Boltzmann transport, 2 runs (9 atoms): 3 s (14 bands, 49 irreducible k-points) and 4 s (15 bands, 108 irreducible k-points) on 4 vCPUs (AMD EPYC).", "Together these used 35 vCPU-minutes."]}}